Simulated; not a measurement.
{"material": "amorphous As₃₀Ge₃₀Te₂₈Se₁₂", "family": "selector and phase-change alloys", "design": {"base": "Ge", "second": "Se", "second_percent": 12, "third": "As", "third_percent": 30, "fourth": "Te", "fourth_percent": 28}, "nominal_atomic_percent": {"As": 30.0, "Ge": 30.0, "Se": 12.0, "Te": 28.0}, "method": "One cell of this glass, which learned potentials quenched from the melt and DFT then relaxed. One cell's values scatter about the glass's. The melts were cooled under a load, which was chosen to bring six trial glasses near their measured densities. So fast a quench leaves more disorder than a real glass has, and the composition may really crystallise or unmix. VASP then calculated the cells in r²SCAN+rVV10 at one k-point, without spin. A cell counts as relaxed if no force is over 0.15 eV/Å. A learned potential proposes how the ions follow a strain or a field, and directions in which it slides are pinned. That can leave one cell's modulus a fifth too high. The moduli are Voigt's averages, an upper bound. Neighbours are counted within 0.4 Å of the sum of their covalent radii but not across four-membered rings, and their means are over the atoms. The mean bond length averages each kind of bond's median. The formation energy is from the elements' crystals and molecules, whose runs had their own cutoff and k-meshes, with no correction. The electrons' responses are plain r²SCAN's. The spectrum is of independent electrons on a finer mesh, with the empty bands raised by HSE06's shift. Tauc's line is fitted where α is 100,000 to 400,000 per cm. The index is at 1550 nm, from that spectrum alone. The index leaves out the defects' absorption, below the Tauc gap or under 0.25 eV in r²SCAN. A nearly gapless cell's index can be a fifth from the others'.", "check_against_measurements": {"summary": "Against measurements on chalcogenide films and glasses, this method's mean error, and its root-mean-square error in a change, were: density 3% low and 4% (32 cases, and 1 with no value); Young's modulus 14% low and 20% (32 cases); index 7% high and 11% (18 cases); dielectric constant κ 4% high and 24% (8 cases, and 2 with no value); Tauc gap 22% low and 29% (27 cases). Over amorphous materials of all sorts, they were 1% high and 2% for 50 bond lengths, and 1% high and 13% for 53 coordination numbers. Between like materials the Tauc gap did no better than predicting no change. There were too few cases to judge dielectric constant κ. No formation energy or thermal conductivity was compared.", "properties": {"density": {"bar": "met", "least_change_taken_as_resolved": "10%"}, "Young's modulus": {"bar": "missed, with an error in a change of 20%, against a bar of 13% and 44% for predicting no change", "least_change_taken_as_resolved": "22%"}, "refractive index": {"bar": "missed, with an error in a change of 11%, against a bar of 3.5% and 22% for predicting no change", "least_change_taken_as_resolved": "13%"}, "mean bond length": {"bar": "missed, with an error in a change of 2.7% among films, against a bar of 2% and 22% for predicting no change", "least_change_taken_as_resolved": "4%"}, "mean coordination number": {"bar": "missed, with an error in a change of 13% (15% among films), against a bar of 10% and 69% for predicting no change", "least_change_taken_as_resolved": "17%"}}, "failed": {"Tauc gap, between like materials": "an error in a change of 29%, against a bar of 9% and 24% for predicting no change"}}, "atoms_in_the_cell": {"As": 30, "Ge": 30, "Se": 12, "Te": 28}, "density_g_per_cm3": 4.933, "youngs_modulus_gpa": 24.209, "mean_coordination": 2.9, "mean_bond_length_angstrom": 2.534, "formation_energy_ev_per_atom": 0.03, "bulk_modulus_gpa": 16.307, "shear_modulus_gpa": 9.664, "failures": [], "structure_from_the_learned_potential": {"cubic_cell_side_angstrom": 14.393, "positions_angstrom": {"As": [[6.621, 4.319, 6.385], [7.113, 12.357, 2.122], [7.812, 2.189, 8.862], [1.655, 13.475, 1.869], [12.436, 4.764, 5.081], [4.474, 1.833, 5.005], [9.84, 2.165, 7.537], [10.311, 8.964, 11.425], [13.959, 0.792, 13.797], [11.002, 3.586, 9.113], [9.644, 11.902, 13.886], [3.182, 5.844, 11.995], [11.864, 2.414, 4.474], [3.792, 3.773, 10.852], [7.154, 4.561, 8.762], [4.049, 1.027, 8.827], [2.98, 12.927, 5.661], [12.486, 8.013, 3.507], [7.218, 13.244, 8.466], [13.138, 11.189, 11.641], [5.048, 13.842, 4.603], [9.406, 9.893, 9.332], [7.405, 12.928, 14.162], [13.96, 10.011, 3.158], [12.935, 1.146, 6.332], [13.657, 14.09, 1.662], [8.715, 3.531, 5.364], [9.246, 1.695, 1.913], [4.921, 13.224, 9.529], [12.292, 13.464, 10.996]], "Ge": [[8.16, 0.911, 14.198], [8.539, 10.029, 12.776], [1.497, 11.445, 0.364], [3.619, 10.062, 0.788], [1.062, 5.474, 13.502], [1.562, 3.019, 10.059], [4.299, 11.969, 7.529], [1.534, 8.496, 3.365], [13.592, 1.94, 2.748], [2.983, 0.776, 6.657], [8.482, 12.018, 10.202], [10.02, 13.173, 11.851], [1.231, 6.346, 4.648], [14.314, 6.444, 10.359], [1.968, 0.765, 0.091], [4.278, 2.378, 12.872], [10.062, 5.582, 4.893], [5.881, 7.699, 13.354], [3.242, 8.848, 6.634], [0.868, 1.913, 6.139], [12.612, 4.663, 7.576], [9.006, 6.324, 2.642], [9.273, 6.731, 11.204], [11.783, 7.506, 14.131], [4.739, 7.526, 2.344], [9.44, 5.512, 8.995], [5.949, 6.53, 5.543], [11.269, 12.61, 4.835], [11.439, 10.853, 8.375], [8.877, 13.878, 2.971]], "Se": [[2.978, 10.276, 8.501], [7.604, 8.847, 0.179], [5.188, 7.712, 7.445], [9.363, 13.975, 5.345], [13.762, 10.377, 0.805], [13.488, 13.519, 5.187], [1.194, 7.722, 6.692], [12.73, 6.855, 8.602], [2.323, 7.93, 1.185], [3.661, 0.066, 12.919], [9.99, 1.035, 12.652], [6.779, 10.908, 11.435]], "Te": [[6.671, 6.792, 11.076], [11.332, 13.432, 8.561], [7.357, 8.027, 3.97], [6.416, 1.148, 6.734], [13.77, 10.221, 9.299], [2.399, 6.694, 9.645], [3.044, 3.113, 0.654], [10.388, 5.381, 13.114], [1.501, 2.676, 3.722], [10.863, 12.322, 2.312], [3.94, 9.288, 12.661], [10.308, 8.686, 2.233], [11.13, 10.244, 5.881], [3.869, 5.624, 4.141], [7.337, 3.049, 3.046], [6.845, 2.637, 12.744], [1.453, 0.495, 9.74], [0.921, 4.092, 7.595], [14.209, 7.801, 12.537], [3.624, 9.915, 4.295], [6.718, 11.165, 6.938], [13.187, 6.206, 1.717], [13.987, 4.037, 11.465], [1.148, 12.137, 12.221], [4.879, 13.727, 1.995], [5.528, 5.691, 0.523], [9.596, 7.166, 6.968], [13.045, 3.043, 0.476]]}}, "structure_relaxed_by_dft": {"cubic_cell_side_angstrom": 14.441, "positions_angstrom": {"As": [[6.686, 4.412, 6.449], [7.103, 12.576, 2.058], [7.905, 2.302, 8.961], [1.56, 13.506, 1.901], [12.605, 4.757, 5.004], [4.417, 1.848, 5.142], [9.761, 2.237, 7.354], [10.337, 9.042, 11.494], [14.009, 0.771, 13.764], [11.051, 3.578, 8.956], [9.574, 12.01, 13.939], [3.189, 5.841, 12.066], [11.919, 2.41, 4.423], [3.77, 3.794, 10.873], [7.212, 4.64, 8.809], [3.986, 1.004, 8.914], [2.991, 12.94, 5.695], [12.526, 7.989, 3.508], [7.215, 13.322, 8.51], [13.201, 11.244, 11.671], [5.105, 13.942, 4.749], [9.417, 9.968, 9.405], [7.343, 13.098, 14.12], [13.953, 10.042, 3.153], [12.923, 1.144, 6.316], [13.624, 14.099, 1.544], [8.833, 3.721, 5.46], [9.361, 1.729, 1.837], [4.908, 13.25, 9.577], [12.351, 13.551, 11.048]], "Ge": [[8.175, 1.022, 14.179], [8.52, 10.084, 12.825], [1.493, 11.482, 0.388], [3.573, 10.057, 0.851], [0.994, 5.549, 13.517], [1.516, 2.999, 10.127], [4.309, 11.983, 7.573], [1.494, 8.522, 3.427], [13.643, 1.867, 2.697], [2.894, 0.714, 6.74], [8.49, 12.101, 10.265], [10.058, 13.241, 11.885], [1.245, 6.352, 4.69], [14.383, 6.518, 10.336], [1.954, 0.722, 0.079], [4.28, 2.367, 12.886], [10.279, 5.698, 4.865], [5.928, 7.682, 13.43], [3.234, 8.866, 6.655], [0.825, 1.911, 6.173], [12.719, 4.71, 7.514], [9.045, 6.229, 2.637], [9.344, 6.772, 11.265], [11.846, 7.472, 14.219], [4.684, 7.561, 2.299], [9.535, 5.561, 9.026], [5.94, 6.579, 5.469], [11.321, 12.583, 4.812], [11.464, 10.89, 8.422], [9.071, 13.91, 2.81]], "Se": [[3.051, 10.259, 8.574], [7.644, 8.859, 0.197], [5.168, 7.671, 7.424], [9.441, 14.038, 5.192], [13.851, 10.302, 0.765], [13.507, 13.565, 5.182], [1.175, 7.749, 6.737], [12.755, 6.889, 8.587], [2.272, 7.925, 1.238], [3.753, 0.036, 13.032], [10.023, 1.065, 12.643], [6.764, 10.961, 11.476]], "Te": [[6.723, 6.744, 11.144], [11.446, 13.496, 8.604], [7.514, 8.05, 4.006], [6.354, 1.273, 6.958], [13.833, 10.315, 9.321], [2.469, 6.721, 9.703], [2.961, 3.142, 0.586], [10.372, 5.4, 13.204], [1.505, 2.59, 3.748], [10.879, 12.091, 2.319], [3.995, 9.316, 12.767], [10.343, 8.576, 2.175], [11.132, 10.258, 5.926], [3.878, 5.598, 4.107], [7.455, 2.51, 3.479], [6.843, 2.79, 12.791], [1.399, 0.457, 9.888], [0.964, 4.111, 7.637], [14.207, 7.874, 12.516], [3.65, 9.915, 4.296], [6.744, 11.252, 6.952], [13.205, 6.107, 1.74], [14.002, 4.112, 11.492], [1.167, 12.163, 12.275], [5.084, 14.225, 2.145], [5.517, 5.657, 0.551], [9.682, 7.189, 6.981], [13.103, 3.013, 0.431]]}}, "run_times": ["melt and quench on a learned NEP in LAMMPS, and an anneal on PET-MAD-S 1.6, 6 runs (100 atoms): 1,067 to 1,243 s each on 4 vCPUs (AMD EPYC).", "r²SCAN+rVV10 relaxation in VASP, 6 runs (100 atoms): 319 to 1,003 s each on 16 vCPUs (AMD EPYC, Intel Xeon).", "r²SCAN response to a field in VASP, 3 runs (100 atoms): 2,189 to 2,812 s each on 16 vCPUs (AMD EPYC, Intel Xeon).", "r²SCAN+rVV10 force constants in VASP, 3 runs (100 atoms): 358 to 694 s each on 16 vCPUs (AMD EPYC, Intel Xeon).", "r²SCAN+rVV10 elastic constants in VASP, 6 runs (100 atoms): 733 to 1,293 s each on 16 vCPUs (AMD EPYC, Intel Xeon).", "HSE06 levels in VASP, 4 runs (100 atoms): 156 to 393 s each on 16 vCPUs (AMD EPYC, Intel Xeon).", "r²SCAN optical spectrum in VASP, 4 runs (100 atoms): 437 to 631 s each on 16 vCPUs (AMD EPYC, Intel Xeon).", "r²SCAN response to a field in VASP, with no result: 73 s on 16 vCPUs (Intel Xeon)."]}